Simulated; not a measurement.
{"material": "amorphous SiO₂/largely crystalline HfO₂ with an oxide layer of 50% Ag and 50% Tl", "family": "dipole layers between amorphous silica and largely crystalline hafnia", "design": {"dopant": "Ag", "codopant": "Tl", "share": 50}, "added_cations_1e14_per_cm2": {"Ag": 3.63, "Tl": 3.63}, "method": "Learned potentials made this structure. NEP89 quenched the two films, and PET-MAD relaxed them, and then, with every mass set to 25 u, melted the middle of the stack at 5000 K, held it at 3200 K for 4.5 ps, cooled it to 1400 K in 9 ps and then to 100 K, and relaxed it. r²SCAN at 500 eV (PAW, Γ point, dipole correction) then relaxed it for up to 12 steps, towards 0.12 eV/Å. Atoms tagged 0 stayed where the potentials put them, and those tagged 2 moved as one body. The undoped stacks' and crystalline oxides' values were calculated beforehand in the DFT code, with the same PAW files. A threshold shift is the vacuum step of a blank, which is the same stack with a layer of HfO₂, less this stack's.", "check_against_measurements": "This method missed its check: for six elements, differences between mean shifts were 0.32 V off, where 0.25 was allowed and predicting no change gives 0.44. That supports a large change's direction, and not its size. The other quantities are unchecked. No measured shift was compared for Ag. No measured shift was compared for Tl.", "limits": "There is no silicon channel, gate metal or fixed charge, and the layer was put at the interface by hand. The potentials have no explicit long-range electrostatics. PET-MAD's energies favour large dipoles more than r²SCAN's do, so it probably exaggerates differences between layers. The slab's free faces can set its gap. The melt's height is fixed by an assumed volume for each oxide, which the added thickness mostly repeats.", "note": "This is one small glass. Its step scatters from glass to glass by 0.6 to 1.2 V, depending on the layer, so only the mean of many is a prediction. A state's shares are as the DFT code divides it among the atoms, and another division would give other shares.", "zero_of_the_shifts": "The blank only adds HfO₂ to HfO₂, which should shift nothing, yet its vacuum step lies 0.26 ± 0.05 V from that of the stack with no layer, for an unknown cause. So the zero of these shifts is unsure by about that much, and those from the blank were mostly more negative than the measured ones.", "threshold_shift_of_all_cells_V": {"mean": -0.949, "standard_error": 0.081, "cells": 123, "mean_from_the_stack_with_no_layer": -0.672}, "r2SCAN": {"vacuum_step_hafnia_less_silica_eV": -0.12, "slab_gap_eV": 2.659, "highest_filled_state_shares": {"Si": 0.02, "O": 0.39, "Hf": 0.01, "Ag": 0.52, "Tl": 0.07}, "lowest_empty_state_shares": {"Si": 0.01, "O": 0.31, "Hf": 0.05, "Ag": 0.41, "Tl": 0.21}, "threshold_shift_V": -2.185, "largest_force_left_eV_per_angstrom": 0.079, "dopants": {"Ag": {"effective_coordination_number": 2.39, "oxygen_bond_angstrom": 2.212, "share_of_its_oxygens_on_Si": 0.78, "share_of_its_oxygens_on_Hf": 0.56}, "Tl": {"effective_coordination_number": 3.54, "oxygen_bond_angstrom": 2.607, "share_of_its_oxygens_on_Si": 0.92, "share_of_its_oxygens_on_Hf": 0.25}}, "Si_O_Si_bridges": 43, "oxygens_on_one_Si": 10, "O_O_bonds": 0}, "structure_from_the_learned_potentials": {"cell_angstrom": [10.5, 10.5, 29.0], "elements": "Si O Si Si Si O O Si O O Si O O O O O Si O Si O O O O Si O Si Si O O O O Si O O O Si Si Si O O O Si Si Si Si O Si O O O O O O Si O O Si O O O O O O O O O Si O O Si O O Hf Hf O O O O Hf O Hf O O O O O O O Hf O O O O Hf Hf O O O Hf Hf O O Hf Hf O O O Hf O O O O O O O Hf Hf O Hf O O O O O O O O Hf O Hf O Hf Hf O O Hf O Hf O Hf O Hf Hf O Ag Ag Tl O O Tl Ag O Tl Tl Ag O", "tags": "000101000001100001110101011000110100001110110110101011000011010011101011212221211122111211212222122122212211221122212211112211121211211221221111111111111111", "positions_angstrom": [[4.517, 4.554, 6.266], [3.075, 4.313, 6.959], [4.161, 9.939, 6.283], [6.359, 8.821, 11.992], [8.043, 7.101, 6.349], [3.633, 1.299, 12.822], [4.951, 3.144, 5.609], [3.866, 0.668, 8.764], [1.1, 3.578, 8.626], [8.564, 9.489, 8.714], [5.426, 1.963, 6.626], [8.868, 0.213, 11.154], [7.045, 1.516, 12.562], [9.339, 2.092, 8.354], [1.422, 2.11, 6.519], [8.844, 5.83, 5.752], [1.598, 0.598, 7.099], [7.516, 9.41, 12.982], [3.83, 0.08, 11.869], [4.242, 0.597, 10.327], [9.036, 8.365, 6.411], [7.372, 4.849, 11.434], [6.899, 2.22, 7.192], [8.959, 4.52, 11.772], [2.257, 0.732, 8.578], [6.054, 5.815, 11.316], [8.404, 9.418, 10.281], [7.51, 6.721, 7.846], [4.508, 1.939, 7.98], [8.569, 0.456, 6.457], [3.156, 7.169, 12.652], [10.382, 7.328, 11.483], [5.689, 4.797, 7.373], [2.688, 4.791, 13.834], [2.621, 10.382, 6.064], [6.006, 6.187, 8.145], [9.541, 4.578, 6.468], [8.461, 1.982, 6.973], [4.756, 5.152, 12.044], [5.764, 6.025, 9.731], [1.316, 7.393, 10.666], [9.264, 9.726, 7.247], [2.218, 4.777, 15.47], [3.86, 5.832, 13.288], [1.624, 3.633, 7.073], [9.243, 0.797, 13.821], [2.036, 8.101, 11.991], [5.227, 0.574, 5.811], [6.355, 7.213, 12.074], [0.638, 4.596, 6.208], [3.495, 3.962, 16.147], [5.017, 7.252, 7.424], [9.176, 8.108, 10.794], [2.066, 7.807, 16.414], [9.304, 4.631, 8.101], [4.519, 5.859, 5.275], [5.155, 7.275, 5.798], [0.322, 10.137, 7.292], [9.065, 3.818, 13.199], [4.963, 9.5, 12.356], [6.736, 7.377, 5.414], [2.51, 9.61, 11.717], [4.384, 8.617, 5.376], [4.37, 9.854, 7.923], [9.852, 5.858, 11.777], [9.581, 3.59, 10.542], [8.208, 0.392, 12.679], [8.979, 3.137, 5.951], [4.869, 6.247, 14.449], [10.008, 3.449, 8.986], [6.8, 9.237, 10.485], [0.568, 8.073, 12.802], [3.739, 2.852, 22.205], [2.011, 6.318, 19.622], [8.982, 1.441, 21.72], [3.741, 1.48, 23.679], [1.992, 3.97, 21.903], [3.748, 7.821, 20.003], [0.24, 2.855, 22.2], [2.122, 6.393, 15.676], [5.49, 1.196, 19.575], [3.766, 2.588, 20.019], [5.488, 1.441, 21.719], [3.737, 6.739, 23.65], [0.183, 0.071, 19.831], [0.244, 7.816, 19.98], [5.53, 10.259, 18.027], [1.994, 9.226, 21.891], [5.516, 6.417, 19.553], [5.558, 2.544, 18.065], [7.24, 4.3, 23.723], [0.2, 5.262, 19.722], [3.736, 4.297, 23.725], [0.243, 8.11, 22.171], [5.488, 5.448, 23.289], [8.988, 3.967, 21.908], [8.948, 10.27, 18.001], [3.745, 9.536, 23.709], [8.992, 0.185, 23.297], [0.137, 9.107, 18.347], [5.487, 3.968, 21.913], [0.242, 4.3, 23.718], [7.242, 8.106, 22.175], [3.754, 3.782, 18.297], [0.239, 6.74, 23.643], [5.485, 6.695, 21.697], [8.897, 7.797, 18.084], [9.004, 6.416, 19.521], [5.497, 9.224, 21.894], [1.992, 6.699, 21.693], [1.976, 10.121, 18.182], [3.809, 5.275, 19.773], [7.237, 1.482, 23.68], [0.244, 9.537, 23.709], [0.241, 1.481, 23.67], [9.002, 1.204, 19.563], [3.744, 8.107, 22.173], [7.237, 6.74, 23.652], [7.27, 3.804, 18.436], [0.639, 8.569, 16.296], [8.964, 2.549, 18.037], [7.256, 2.602, 20.063], [8.984, 6.696, 21.694], [7.246, 9.536, 23.714], [7.28, 5.291, 19.823], [2.021, 4.952, 18.105], [3.782, 0.082, 19.836], [1.991, 5.448, 23.282], [2.034, 7.593, 18.064], [7.237, 2.853, 22.206], [0.224, 2.604, 19.996], [7.246, 9.108, 18.484], [8.989, 5.447, 23.284], [8.956, 5.019, 17.849], [7.234, 7.832, 20.067], [5.494, 0.185, 23.298], [1.995, 1.443, 21.718], [0.302, 3.782, 18.242], [8.992, 9.225, 21.892], [1.995, 0.186, 23.295], [5.57, 7.782, 18.084], [1.982, 1.137, 19.586], [3.816, 9.123, 18.376], [1.991, 2.466, 18.09], [3.946, 2.475, 14.538], [9.07, 4.666, 15.551], [0.814, 2.267, 13.367], [5.579, 5.016, 17.953], [3.416, 8.684, 16.292], [7.214, 2.848, 14.298], [10.22, 9.808, 14.902], [7.249, 0.072, 19.88], [6.465, 2.355, 10.317], [5.693, 8.316, 15.342], [5.922, 4.78, 15.714], [0.811, 4.06, 15.861]]}, "structure_after_r2SCAN": {"cell_angstrom": [10.5, 10.5, 29.0], "elements": "Si O Si Si Si O O Si O O Si O O O O O Si O Si O O O O Si O Si Si O O O O Si O O O Si Si Si O O O Si Si Si Si O Si O O O O O O Si O O Si O O O O O O O O O Si O O Si O O Hf Hf O O O O Hf O Hf O O O O O O O Hf O O O O Hf Hf O O O Hf Hf O O Hf Hf O O O Hf O O O O O O O Hf Hf O Hf O O O O O O O O Hf O Hf O Hf Hf O O Hf O Hf O Hf O Hf Hf O Ag Ag Tl O O Tl Ag O Tl Tl Ag O", "tags": "000101000001100001110101011000110100001110110110101011000011010011101011212221211122111211212222122122212211221122212211112211121211211221221111111111111111", "positions_angstrom": [[4.517, 4.554, 6.266], [3.075, 4.313, 6.959], [4.161, 9.939, 6.283], [6.414, 8.726, 11.982], [8.043, 7.101, 6.349], [3.564, 1.109, 12.825], [4.951, 3.144, 5.609], [3.866, 0.668, 8.764], [1.1, 3.578, 8.626], [8.564, 9.489, 8.714], [5.426, 1.963, 6.626], [8.976, 0.069, 11.176], [7.084, 1.388, 12.527], [9.339, 2.092, 8.354], [1.422, 2.11, 6.519], [8.844, 5.83, 5.752], [1.598, 0.598, 7.099], [7.583, 9.292, 12.963], [3.859, -0.05, 11.816], [4.272, 0.572, 10.316], [9.036, 8.365, 6.411], [7.459, 4.804, 11.39], [6.899, 2.22, 7.192], [9.018, 4.452, 11.8], [2.257, 0.732, 8.578], [6.13, 5.738, 11.283], [8.475, 9.314, 10.276], [7.51, 6.721, 7.846], [4.508, 1.939, 7.98], [8.569, 0.456, 6.457], [3.249, 7.011, 12.558], [10.459, 7.219, 11.431], [5.689, 4.797, 7.373], [2.822, 4.602, 13.714], [2.621, 10.382, 6.064], [6.006, 6.187, 8.145], [9.541, 4.578, 6.468], [8.461, 1.982, 6.973], [4.839, 5.0, 11.93], [5.803, 6.018, 9.722], [1.383, 7.2, 10.597], [9.264, 9.726, 7.247], [2.493, 4.65, 15.383], [3.963, 5.667, 13.181], [1.624, 3.633, 7.073], [9.223, 0.712, 13.848], [2.132, 7.936, 11.888], [5.227, 0.574, 5.811], [6.388, 7.121, 12.073], [0.638, 4.596, 6.208], [3.821, 3.844, 15.965], [5.017, 7.252, 7.424], [9.272, 7.984, 10.689], [2.424, 7.713, 16.193], [9.304, 4.631, 8.101], [4.519, 5.859, 5.275], [5.155, 7.275, 5.798], [0.322, 10.137, 7.292], [9.121, 3.752, 13.223], [5.027, 9.428, 12.316], [6.736, 7.377, 5.414], [2.612, 9.427, 11.544], [4.384, 8.617, 5.376], [4.37, 9.854, 7.923], [9.907, 5.789, 11.832], [9.626, 3.547, 10.548], [8.248, 0.282, 12.652], [8.979, 3.137, 5.951], [4.992, 6.051, 14.33], [10.008, 3.449, 8.986], [6.875, 9.123, 10.481], [0.674, 7.991, 12.712], [4.152, 2.707, 21.969], [2.398, 6.203, 19.388], [9.395, 1.296, 21.484], [4.154, 1.335, 23.444], [2.405, 3.825, 21.667], [4.14, 7.687, 19.752], [0.653, 2.71, 21.965], [2.36, 6.274, 15.497], [5.902, 1.069, 19.341], [4.171, 2.444, 19.792], [5.901, 1.296, 21.483], [4.15, 6.595, 23.415], [0.592, -0.066, 19.605], [0.656, 7.679, 19.756], [5.946, 10.141, 17.78], [2.407, 9.082, 21.655], [5.91, 6.288, 19.33], [5.943, 2.431, 17.839], [7.653, 4.156, 23.488], [0.59, 5.132, 19.48], [4.149, 4.153, 23.49], [0.656, 7.965, 21.936], [5.901, 5.303, 23.053], [9.401, 3.822, 21.673], [9.359, 10.168, 17.764], [4.158, 9.391, 23.474], [9.405, 0.04, 23.061], [0.556, 8.993, 18.14], [5.9, 3.823, 21.678], [0.655, 4.155, 23.482], [7.655, 7.962, 21.94], [4.143, 3.664, 18.106], [0.652, 6.595, 23.407], [5.898, 6.55, 21.461], [9.322, 7.691, 17.858], [9.401, 6.297, 19.292], [5.91, 9.08, 21.658], [2.405, 6.555, 21.457], [2.397, 10.024, 17.948], [4.2, 5.145, 19.558], [7.65, 1.337, 23.445], [0.657, 9.393, 23.474], [0.654, 1.336, 23.435], [9.414, 1.088, 19.332], [4.157, 7.962, 21.937], [7.65, 6.595, 23.416], [7.663, 3.695, 18.207], [1.042, 8.546, 16.047], [9.373, 2.446, 17.808], [7.663, 2.462, 19.814], [9.397, 6.551, 21.458], [7.659, 9.392, 23.479], [7.678, 5.16, 19.596], [2.422, 4.859, 17.858], [4.203, -0.055, 19.606], [2.404, 5.303, 23.046], [2.376, 7.503, 17.836], [7.65, 2.709, 21.971], [0.631, 2.457, 19.762], [7.665, 8.996, 18.263], [9.402, 5.303, 23.048], [9.329, 4.927, 17.605], [7.647, 7.696, 19.823], [5.908, 0.041, 23.062], [2.408, 1.299, 21.482], [0.692, 3.662, 18.016], [9.405, 9.08, 21.656], [2.408, 0.041, 23.06], [5.972, 7.665, 17.867], [2.393, 1.014, 19.362], [4.227, 9.008, 18.15], [2.398, 2.359, 17.878], [4.178, 2.284, 14.456], [9.351, 4.712, 15.344], [1.006, 2.171, 13.515], [5.967, 4.908, 17.727], [3.817, 8.517, 16.062], [7.516, 2.457, 14.538], [10.42, 9.792, 14.818], [7.662, -0.062, 19.652], [6.477, 2.322, 10.406], [6.101, 7.938, 15.27], [6.197, 4.632, 15.478], [1.101, 3.903, 15.775]]}, "run_times": ["melt and quench of 2 cells with the learned potential PET-MAD, 64 runs (156 atoms): 1,989 to 6,281 s each on 4 vCPUs (AMD EPYC, Intel Xeon).", "r²SCAN relaxation, 124 runs (156 atoms): 122 to 889 s each on 16 vCPUs (AMD EPYC, Intel Xeon).", "HSE06 single point, 4 runs (156 atoms): 450 to 810 s each on 16 vCPUs (AMD EPYC, Intel Xeon)."]}